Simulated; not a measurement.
{"formula": "GaOsO4", "space_group": "I4_1md", "property": "relaxed structure and formation energy", "method": {"name": "r²SCAN", "program": "dft", "known_error": "On oxides and halides in our tests, it missed measured formation enthalpies by 0.07 eV per atom and volumes by 1% on average. Its competing phases and elements may have used any of our builds. Put on one zero, their energies agreed within 0.13 meV per atom in nine of ten, but about one magnetic run in fifty ended in another state."}, "notes": ["A learned potential took the relaxation's first steps, and DFT finished it. No distortion of lower symmetry was looked for, except any that an order of spins or orbitals brings, so the crystal may be unstable against one.", "The values with spin–orbit coupling rest on a further run, with no atom moved and the spins started along c. All the others leave it out.", "The hull is built from a list of measured and predicted phases of these elements, in the same method. Most of those were relaxed by a learned potential and then loosely by DFT, which in a few left the potential's cell as it was.", "In our tests the cohesive energies of 22 transition metals missed by 0.4 eV per atom on average, and a compound carries its elements' errors in proportion.", "A label such as O1 counts that element's sites, in the structure's order.", "Our list of phases has no other structure of this formula, so none was compared.", "Its two gaps alone don't show whether spin–orbit coupling has inverted the bands.", "Without a U, r²SCAN can turn an insulating oxide or halide with moments into a metal.", "The magnetic orders were compared without spin–orbit coupling, which is strong on Os, and can change which is lowest.", "r²SCAN can give a metal moments that are too large, or that the real one lacks, and can choose the wrong order."], "caution": "Some of these results are doubtful; see the notes after them.", "structure": {"cell": {"a": 6.422, "c": 6.061}, "sites": [["Ga", "4a", 0, 0, 0], ["Os", "4a", 0, 0, 0.4896], ["O", "8b", 0, 0.1968, 0.2493], ["O", "8b", 0, 0.1942, 0.7397]], "relaxed_in": "r²SCAN", "before_relaxation": {"source": "a calculated one, made by putting other elements into a structure from the Materials Project or the Crystallography Open Database and relaxing it with the learned potential PET-OMat", "space_group": "I4_1md", "cell": {"a": 6.457, "c": 6.187}, "sites": [["Ga", "4a", 0, 0, 0], ["Os", "4a", 0, 0, 0.4874], ["O", "8b", 0, 0.1959, 0.2431], ["O", "8b", 0, 0.1983, 0.7324]]}}, "values": {"formation_energy_eV_per_atom": -1.5, "energy_above_hull_meV_per_atom": 4, "cohesive_energy_eV_per_atom": 5.22, "band_gap_eV": 0.0, "states_at_fermi_level_per_eV_per_atom": 0.03, "unenhanced_sommerfeld_coefficient_mJ_per_K2_per_mol_of_atoms": 0.07, "density_g_per_cm3": 8.61, "volume_Å3_per_atom": 10.42, "magnetic_order": "antiferromagnetic", "kind_of_order_is_decided_in_this_method": true, "net_moment_μB_per_formula_unit": 0.0, "formation_energy_with_spin_orbit_eV_per_atom": -1.502, "band_gap_with_spin_orbit_eV": 0.08, "dimensions_of_bonding": 3, "is_polar": true, "nearest_neighbours_Å": {"Os–O": 1.93, "Ga–O": 1.95}, "neighbours": {"Ga": "6 O (2 at 1.95, 2 at 1.97 and 2 at 2.01 Å) [GaO₆ octahedron, angles 77 to 102°]", "Os": "6 O (2 at 1.93 and 4 at 1.96 Å) [OsO₆ octahedron, angles 79 to 100°]", "O1": "1 Os at 1.93 Å and 2 Ga at 1.95 and 1.97 Å", "O2": "2 Os at 1.96 Å and 1 Ga at 2.01 Å"}, "shortest_distances_of_other_pairs_Å": {"Ga–Os": 2.97, "Ga–Ga": 3.55, "Os–Os": 3.55}, "lowest_mixture_of_other_formulas": [{"formula": "Os2O5", "space_group": "C2/c", "share_of_atoms": 0.583, "formation_energy_eV_per_atom": -1.088, "structure_is_from": "OQMD"}, {"formula": "Ga2O3", "space_group": "C2/m", "share_of_atoms": 0.417, "formation_energy_eV_per_atom": -2.087, "structure_is_from": "the Materials Project"}], "energy_above_that_mixture_meV_per_atom": 4}, "notes_on_the_results": {"notes": ["The states at the Fermi level are averaged over about 0.1 eV. Its bands overlap so little that this average may be what gives it most of them, so they and the Sommerfeld coefficient are only rough.", "Through its 6 O, Ga shares edges with 2 Os, and corners with 4 Ga (Ga–O–Ga 130°) and 4 Os. Through its 6 O, Os shares edges with 2 Ga, and corners with 4 Ga and 4 Os (Os–O–Os 129°).", "The formation energy is relative to α-Ga, hcp Os and O₂ molecules.", "The relaxed crystal is itself among the listed phases, one from OQMD.", "Any gap is under 0.05 eV, as the valence and conduction bands touch or nearly do. They are at most 0.03 eV apart."]}, "run_times": {"relaxation_and_ground_state": ["r²SCAN single point, 11 runs: from 6 s (12 atoms, 72 k-points, spin-polarised) to 82 s (24 atoms, 108 k-points, spin-polarised, light settings) on 4 vCPUs (Intel Xeon), summing to 6.3 min.", "r²SCAN single point, 2 runs (24 atoms, 96 k-points, spin-polarised, light settings): 7 to 10 s each on 16 vCPUs (AMD EPYC).", "r²SCAN relaxation, 3 runs (12 atoms, 7×7×7 k-mesh, spin-polarised, 7 steps): 63 to 80 s each on 4 vCPUs (Intel Xeon), summing to 3.5 min.", "r²SCAN relaxation (24 atoms, 144 k-points, spin-polarised, 6 steps): 5 s on one H100 GPU.", "r²SCAN relaxation (24 atoms, 144 k-points, spin-polarised, 7 steps): 1.8 min on 16 vCPUs (Intel Xeon).", "r²SCAN single point with band energies, 2 runs (12 atoms, 9×9×9 k-mesh, spin-polarised): 44 s (bands at 25 k-points) and 2.3 min (bands at 282 k-points) on 4 vCPUs (Intel Xeon 6975P-C).", "r²SCAN single point with band energies (12 atoms, 9×9×9 k-mesh, bands at 1,035 k-points, spin-polarised): 61 s on 16 vCPUs (AMD EPYC).", "r²SCAN single point with density of states (12 atoms, 192 k-points, 1,536-point k-mesh for the density of states, spin-polarised): 92 s on 4 vCPUs (Intel Xeon 6975P-C).", "r²SCAN+SOC single point with density of states (12 atoms, 192 k-points, 1,536-point k-mesh for the density of states): 2.1 min on 16 vCPUs (Intel Xeon).", "r²SCAN+SOC single point with band energies (12 atoms, 192 k-points, bands at 13 k-points): 16 s on 16 vCPUs (AMD EPYC).", "r²SCAN+SOC single point with band energies (12 atoms, 192 k-points, with a search for the band edges over many further k-points): 38 s on 4 vCPUs (AMD EPYC 9R45).", "Together these used 2.5 vCPU-hours and 5 s of an H100."]}}